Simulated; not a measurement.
{"formula": "Ba2MgUTe5", "space_group": "Cmc2_1", "property": "Bader charges", "method": {"name": "r²SCAN+rVV10, with Bader's analysis of the density", "program": "our DFT code", "known_error": "In our tests on over 100 crystals, our DFT code's and VASP's mean charges of an element differed by 0.01 e in the median, and by about 0.3 e at most, in perchlorates, where our DFT code's match a calculation with all the electrons."}, "notes": ["Sites are numbered by element in the order of the structure's list, and are given only where an element's atoms differ by 0.05 e or more.", "A Bader charge is not an oxidation state: in a salt it's usually smaller, and in an alloy it also counts how the atoms share the space.", "Our own script averages the atoms' charges, and gives any maximum of the density on a bond between two like atoms of a non-metal or metalloid to those atoms.", "The values leave out spin–orbit coupling.", "The remaining notes are on the crystal's structure and ground state.", "A partly filled 5f shell has several states in r²SCAN, and a calculation can end in one that is up to 0.1 eV per atom above the lowest, with another gap and another ranking of the magnetic orders.", "The ground state's moments on uranium are the spins alone, without the orbital moments that spin–orbit coupling brings. The real moments on uranium, and their order, may be quite different, or they may vanish.", "r²SCAN+rVV10 can choose the wrong magnetic order, or give one to a crystal that really has none."], "caution": "The crystal's structure or ground state is in some doubt; see the notes after the results.", "structure": {"cell": {"a": 4.642, "b": 19.809, "c": 14.148}, "sites": [["Ba", "4a", 0, 0.1116, 0], ["Ba", "4a", 0, 0.1256, 0.3735], ["Mg", "4a", 0, 0.4441, 0.2464], ["U", "4a", 0, 0.2062, 0.6713], ["Te", "4a", 0, 0.0537, 0.6378], ["Te", "4a", 0, 0.2896, 0.0276], ["Te", "4a", 0, 0.3065, 0.32], ["Te", "4a", 0, 0.3575, 0.6839], ["Te", "4a", 0, 0.4969, 0.9186]], "relaxed_in": "r²SCAN+rVV10", "starting_structure": "a calculated one from the Alexandria database"}, "values": {"mean_charges_e": {"Ba": 1.42, "Mg": 1.59, "U": 1.77, "Te": -1.24}, "charges_of_unlike_sites_e": {"Te1": -1.3, "Te2": -1.1, "Te3": -1.24, "Te4": -1.17, "Te5": -1.39}, "mean_basin_volumes_Å3": {"Ba": 28.8, "Mg": 7.4, "U": 23.1, "Te": 47.4}}, "ground_state": {"method": "r²SCAN+rVV10", "program": "our DFT code", "energy_above_hull_meV_per_atom": 12, "magnetic_order": "antiferromagnetic"}, "notes_on_the_results": {"notes": ["The remaining notes are on the crystal's structure and ground state.", "The ground state's band edges weren't searched for again with spin–orbit coupling, so its gap with that may be too wide.", "In r²SCAN+rVV10, a gap as narrow as this crystal's is often half the real one, or less."]}, "run_times": {"this_property": ["Our DFT code, r²SCAN+rVV10 single point with Bader charges, with its SCF unconverged (36 atoms, 40 k-points, spin-polarised): 21 min on 16 vCPUs (Intel Xeon).", "Our DFT code, r²SCAN+rVV10 single point with Bader charges (36 atoms, 40 k-points, spin-polarised): 27 min on 16 vCPUs (AMD EPYC).", "Together these used 13 vCPU-hours."]}}